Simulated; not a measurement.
{"series": "Ions by the loss of OMe from M(OMe)4(OH2), in the gas", "what_changes": "the central atom, M", "about": "These values are gathered from the members' own records, and the series may have further members that aren't given here. A pair of members is compared in the methods that have both. The methods disagree on it if two put it in opposite orders, each by more than any stated margin, and it's otherwise too close to tell if one is within that margin. Signs are counted likewise. A percentage is null where the mean size is within the margin. Agreement between methods doesn't show that they're right.", "quantities": [{"quantity": "the threshold at 0 K of dissociative attachment, with the electron on what is lost, in eV"}, {"quantity": "the threshold at 0 K of dissociative ionisation, in eV", "methods_and_checks": ["A threshold is the least energy that an electron has to bring for the parts at rest, with no barrier or resonance calculated, and a negative one means that the step gives out energy. Single points in PySCF, in a triple-zeta basis with diffuse functions (quadruple zeta for CCSD(T)), on ωB97X-D3(BJ) structures, with a shared spin–orbit shift and, unless the value is vertical, zero-point energy. A member may never have been made. Each ion has the lowest form that any start reached. Other isomers weren't searched for, and may lie lower. The check that follows covers only the members that are marked as within it. On 16 measured thresholds of dissociative ionisation (of halomethanes, three hydrides and three carbonyls), ωB97M-V is off by a mean of 0.25 eV (2.1%), which passes the limit of 3% that was set beforehand, as do its trends."], "members": [{"member": "e⁻ + Ti(OMe)4(OH2) → Ti(OMe)3(OH2)⁺ + OCH3 + 2 e⁻", "ωB97M-V": 9.18, "PBE0-D3(BJ)": 9.01, "r²SCAN-D4": 9.06, "B2GP-PLYP-D3(BJ)": 9.13}, {"member": "e⁻ + Zr(OMe)4(OH2) → Zr(OMe)3(OH2)⁺ + OCH3 + 2 e⁻", "ωB97M-V": 9.36, "PBE0-D3(BJ)": 9.19, "r²SCAN-D4": 9.21, "B2GP-PLYP-D3(BJ)": 9.37}, {"member": "e⁻ + Hf(OMe)4(OH2) → Hf(OMe)3(OH2)⁺ + OCH3 + 2 e⁻", "ωB97M-V": 9.54, "PBE0-D3(BJ)": 9.36, "r²SCAN-D4": 9.4, "B2GP-PLYP-D3(BJ)": 9.55}], "agreement": {"margin": 0.05, "all methods": {"on_each_member's_sign": {"agree": 3, "disagree": 0}, "on_each_pair's_order": {"agree": 3, "disagree": 0}}, "PBE0-D3(BJ) against ωB97M-V": {"on_each_member's_sign": {"agree": 3, "disagree": 0}, "on_each_pair's_order": {"agree": 3, "disagree": 0}, "mean_difference": -0.173, "mean_absolute_difference_as_percent_of_the_mean_size": 1.9, "mean_absolute_difference_in_changes_between_members_as_percent_of_their_mean_size": 2.8}, "r²SCAN-D4 against ωB97M-V": {"on_each_member's_sign": {"agree": 3, "disagree": 0}, "on_each_pair's_order": {"agree": 3, "disagree": 0}, "mean_difference": -0.137, "mean_absolute_difference_as_percent_of_the_mean_size": 1.5, "mean_absolute_difference_in_changes_between_members_as_percent_of_their_mean_size": 8.3}, "B2GP-PLYP-D3(BJ) against ωB97M-V": {"on_each_member's_sign": {"agree": 3, "disagree": 0}, "on_each_pair's_order": {"agree": 3, "disagree": 0}, "mean_difference": -0.01, "mean_absolute_difference_as_percent_of_the_mean_size": 0.2, "mean_absolute_difference_in_changes_between_members_as_percent_of_their_mean_size": 16.7}}}, {"quantity": "the threshold at 0 K of dissociative attachment, with the electron on what remains, in eV"}]}